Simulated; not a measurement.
{"formula": "Pd2Pt3Sb2", "space_group": "C2/m", "property": "plasma frequency and Fermi velocity", "method": {"name": "r²SCAN", "program": "The DFT code and BoltzTraP2 26.3.1", "known_error": "In our tests on 28 metals, its plasma frequencies missed the measured ones by 13% in the median and were mostly too high, most of all in the magnets Fe and FeSn, at 1.7 and 2.6 times the measured."}, "notes": ["BoltzTraP2 interpolated the bands from 1256 irreducible k-points. The sums over the Fermi surface are at 300 K, without spin–orbit coupling. The plasma frequency is Drude's, unscreened. All electrons are taken to have one mean free path λ, which isn't calculated. Correlations that make electrons heavier are left out."], "caution": "The crystal's structure or ground state is in some doubt; see the notes after the results.", "values": {"plasma_frequency_eV": 4.23, "rms_fermi_velocity_1e5_m_per_s": 5.55, "resistivity_times_mean_free_path_1e-16_ohm_m2": 16.1, "lowest_plasma_frequency_eV": 3.54, "highest_plasma_frequency_eV": 4.83, "resistivity_times_mean_free_path_along_best_axis_1e-16_ohm_m2": 12.6, "resistivity_times_mean_free_path_along_worst_axis_1e-16_ohm_m2": 22.9}, "structure": {"cell": {"a": 9.584, "b": 3.758, "c": 7.93, "beta": 118.59}, "sites": [["Pd", "4i", 0.3327, 0, 0.1431], ["Pt", "2a", 0, 0, 0], ["Pt", "4i", 0.0558, 0, 0.374], ["Sb", "4i", 0.2955, 0, 0.7317]], "relaxed_in": "r²SCAN", "starting_structure": "a calculated one from the Alexandria database"}, "ground_state": {"method": "r²SCAN", "program": "dft", "energy_above_hull_meV_per_atom": 105, "magnetic_order": "none"}, "notes_on_the_results": {"notes": ["The plasma frequency is 4.83 eV along b, 4.21 at 14° from the normal to the bc plane and 3.54 at 14° from c, with a root mean square of 4.23. On their own k-mesh, these sums have 0.40 states per eV and atom at the Fermi level.", "The resistivity times λ is 12.6 × 10⁻¹⁶ Ω m² along b, 15.8 at 17° from the normal to the bc plane and 22.9 at 17° from c, with a harmonic mean of 16.1.", "The remaining notes are on the crystal's structure and ground state.", "Started from a learned potential's guess instead, DFT relaxes the crystal into another form, with space group C2/m and 17.76 Å³ per atom, which is 39 meV per atom lower, and which the energy above the hull doesn't count."]}, "run_times": {"this_property": ["r²SCAN single point with band energies, 5 runs (7 atoms, 384 k-points): from 9 s (bands at 163 k-points) to 30 s (bands at 466 k-points) on 16 vCPUs (Intel Xeon), summing to 95 s.", "BoltzTraP2, band interpolation and Boltzmann transport, 3 runs (7 atoms, 4 bands): from 5 s (163 irreducible k-points) to 8 s (1,256 irreducible k-points) on 4 vCPUs (AMD EPYC), summing to 19 s.", "Together these used 27 vCPU-minutes."]}}